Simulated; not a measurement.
{"formula": "Ca3Ni2Ga4", "space_group": "C2/m", "property": "plasma frequency and Fermi velocity", "method": {"name": "r²SCAN", "program": "The DFT code and BoltzTraP2 26.3.1", "known_error": "In our tests on 28 metals, its plasma frequencies missed the measured ones by 13% in the median and were mostly too high, most of all in the magnets Fe and FeSn, at 1.7 and 2.6 times the measured."}, "notes": ["BoltzTraP2 interpolated the bands from 853 irreducible k-points. The sums over the Fermi surface are at 300 K, without spin–orbit coupling. The plasma frequency is Drude's, unscreened. All electrons are taken to have one mean free path λ, which isn't calculated. Correlations that make electrons heavier are left out."], "values": {"plasma_frequency_eV": 3.03, "rms_fermi_velocity_1e5_m_per_s": 3.89, "resistivity_times_mean_free_path_1e-16_ohm_m2": 22.0, "lowest_plasma_frequency_eV": 2.1, "highest_plasma_frequency_eV": 3.8, "resistivity_times_mean_free_path_along_best_axis_1e-16_ohm_m2": 14.6, "resistivity_times_mean_free_path_along_worst_axis_1e-16_ohm_m2": 39.0}, "structure": {"cell": {"a": 10.788, "b": 4.265, "c": 8.178, "beta": 103.88}, "sites": [["Ca", "2a", 0, 0, 0], ["Ca", "4i", 0.3885, 0, 0.308], ["Ni", "4i", 0.3053, 0, 0.6363], ["Ga", "4i", 0.1167, 0, 0.4108], ["Ga", "4i", 0.2751, 0, 0.918]], "relaxed_in": "r²SCAN", "starting_structure": "a calculated one from the Alexandria database"}, "ground_state": {"method": "r²SCAN", "program": "dft", "energy_above_hull_meV_per_atom": 49, "magnetic_order": "none"}, "notes_on_the_results": {"notes": ["The plasma frequency is 3.80 eV along b, 2.96 at 18° from c and 2.10 at 18° from the normal to the bc plane, with a root mean square of 3.03. On their own k-mesh, these sums have 0.47 states per eV and atom at the Fermi level.", "The resistivity times λ is 14.6 × 10⁻¹⁶ Ω m² along b, 23.8 at 19° from c and 39.0 at 19° from the normal to the bc plane, with a harmonic mean of 22.0."]}, "run_times": {"this_property": ["r²SCAN single point with band energies, 5 runs (9 atoms, 240 k-points): from 13 s (bands at 128 k-points) to 22 s (bands at 853 k-points) on 16 vCPUs (AMD EPYC), summing to 92 s.", "BoltzTraP2, band interpolation and Boltzmann transport, 3 runs (9 atoms, 6 bands): from 4 s (128 irreducible k-points) to 4 s (853 irreducible k-points) on 4 vCPUs (AMD EPYC), summing to 12 s.", "Together these used 25 vCPU-minutes."]}}